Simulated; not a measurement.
{"film": "amorphous InGaZnO₄ (cooled at 270 K/ps)", "defect": "two H in an oxygen vacancy", "method": "Plane-wave PAW DFT in VASP 6.6.1, with the potentials In_d, Ga_d_GW, Zn, O and H, at 450 eV, in a periodic amorphous cell of about 72 metal atoms, made self-consistent at the one k-point (¼, ¼, ¼). Each run begins with a rough one in PBEsol, which in a charged cell gives a BRMIX warning, as it starts from neutral atoms. Every run is a single point at a structure that r²SCAN relaxed in our DFT code, in a cell that a learned potential had quenched. A defect's structure is a minimum from a search about one site. It needn't be the lowest there, nor its charge the stable one. The cell has one defect for about 100 O, and a uniform background cancels any charge. Its O are matched to the perfect film's by the least movement, which also names any vacant site, and a distance from the defect is from the nearest of that site and its H. r²SCAN and LAK are meta-GGAs, and HSE06 is a screened hybrid. A shift is a core electron's binding energy, as XPS sees it, less its element's mean in the perfect cell. An initial-state shift has no hole, and is that of the depth of r²SCAN's 1s level, for the metals too. A shift with the hole comes from the cost in total energy of taking an electron from one atom's O 1s, In 3d, Ga 2p or Zn 2p shell and out of the cell, while the valence electrons relax, without spin, and the atoms and the other core electrons are held. That cost less the 1s level's depth is set against its mean over eight O, or two atoms of that metal, drawn at random from the perfect cell, and the difference is added to the initial-state shift. A defect's cell is aligned with the perfect one on the levels of the half of the atoms that lie furthest from the defect. The atoms described are any hydroxyl's O, the nearest metal to any H on metal and, where electrons are trapped, the nearby metal or pair of metals whose spheres gain most s electrons in r²SCAN. Beside an H, those must also match the metals that hold the electrons in our DFT code. If that leaves no O or no metal, the most changed one is added, which is that within 4 Å whose 1s level the defect moves most, up or down. In, Ga and Zn count as bonded to O within 2.65, 2.35 and 2.5 Å, and to H within 2.45, 2.2 and 2.25, and H to O within 1.3.", "film's_making": "The film is modelled by 8 cubic, periodic and stoichiometric cells of 168 atoms, with no surface and no hydrogen of their own. A learned potential cooled each from a melt, at 270 K/ps from 1,900 to 700 K, at no pressure. r²SCAN relaxed the cells to zero pressure, though a cube keeps a shear stress of about 1 GPa, and aged them: it put a vacancy (neutral, and +2) or a proton at each O, or a hydride beside each metal atom, relaxed, undid that and relaxed again, and kept any form that was over 0.04 eV lower with no O–O or metal–metal bond. A wider search can still find lower ones. A sputtered or ALD film isn't made so, and its structure may differ.", "known_errors": "An initial-state shift can have the wrong sign beside a defect: in our first 450 or so defects, r²SCAN's hole added 0.4 to 1.0 eV at a hydroxyl, and took 0.3 to 1.0 eV from a metal with trapped electrons, 0.2 ± 0.1 from a hydride's metal and 0.1 ± 0.2 from an O beside a vacancy. Beside a charged defect that was alone, with no free carriers, the shifts would be roughly 0.2 eV higher for each positive charge and lower for each negative one, which can be 100% of them, and that isn't added. The few drawn atoms leave the zero of the shifts with a hole unsure by about 0.04 eV, or 8% of a shift of 0.5 eV. In five defects' cells, a cutoff of 600 eV or four k-points moved r²SCAN's shifts by at most 0.01 eV, or 2% of their mean size. Between gases, such shifts were within about 5% of those of PySCF with all electrons, though each metal had only two or three gases. No larger cell was tried, and no second code has repeated a film.", "lab_check": "Against hydroxyls' measured O 1s shifts in eight crystalline hydroxides and oxyhydroxides, r²SCAN's were 14% (0.16 eV) off on average, mostly too small, which passes our bar of 25%. LAK's and HSE06's were 12% off. In amorphous InGaZnO₄, ZnGa₂O₄ and ZnAl₂O₄, seven separations of O 1s from a metal's line, less the same in that metal's own oxide, were 92% (0.23 eV) off in r²SCAN, which misses that bar, though the sources themselves scatter by 0.1 to 0.3 eV. The shifts of metal–metal bonds in GaSe and InSe had the right sign and were 33% too small, but are too few for a test. No shift at a vacancy or a hydride was checked.", "series": "XPS shifts: pairs of H in oxygen vacancies in amorphous InGaZnO₄ (cooled at 270 K/ps)", "cell": {"name": "cell 6, site 118", "atoms_with_no_defect": "In24 Ga24 Zn24 O96", "side_Å": 12.91, "film's_density_g/cm³": 5.75}, "charge": "0", "hydrogen_is": "two H on metals", "metals_about_the_vacant_site_in_the_perfect_film": "In2Ga", "atoms_within_4_Å_of_the_defect_or_described_below,_by_their_numbers_in_this_cell,_xyz_in_Å": "the vacant site: 0.55 0.35 -1.06; H 167: 0.00 0.00 0.00; H 168: 0.49 0.16 -2.38; Ga 27: 1.43 0.17 0.47; In 19: -0.77 -1.10 -2.33; Zn 61: 1.87 0.84 -3.49; O 126: 2.08 1.84 -0.11; O 159: -2.32 -0.73 -0.35; O 146: 0.92 2.47 -3.33; O 82: 3.00 -0.59 -2.88; O 92: -0.14 -2.53 -0.93; O 106: 1.40 -0.27 2.39; O 112: 0.08 -1.86 -4.28; Ga 31: -2.47 0.06 1.39; In 17: 0.97 3.16 -1.29; O 122: -2.29 0.31 -3.04; In 3: -1.28 2.13 -3.61; O 163: -1.14 2.76 -1.46; O 72: -1.57 -1.34 2.15; O 144: -1.81 1.74 1.61; Zn 66: 1.92 -2.02 -3.88; O 90: 3.01 -0.76 0.39; O 91: -0.36 0.91 -5.23; In 18: -1.66 -2.66 0.49; Zn 70: 3.49 -1.55 -1.31; Zn 63: -2.54 2.47 -0.05; O 114: 2.75 0.52 -5.17; Ga 36: -0.35 -0.87 -5.75; O 73: -2.25 -2.42 -3.07; Ga 45: -3.47 0.02 -1.62; In 21: -0.13 -1.19 3.65; O 79: 2.65 -3.16 -2.48", "about_this_form": ["The film doesn't go back once this defect is undone, so its changes include a lasting rearrangement."], "atoms": [{"line": "O 1s of atom 112", "is": "the most changed O within 4 Å", "neighbours_(and_how_many_O_each_metal_has)": "Ga at 1.82 Å (4 O), Zn at 1.88 Å (4 O), Zn at 2.14 Å (4 O), In at 2.26 Å (5 O)", "from_the_defect_Å": 2.81, "in_the_perfect_film": "Ga at 1.86 Å (4 O), Zn at 1.91 Å (4 O), Zn at 2.12 Å (4 O), In at 2.29 Å (6 O)", "moved_from_there_Å": 0.36, "initial-state_shift_in_r²SCAN_eV": 0.34, "of_which_the_change_from_the_perfect_film_eV": -0.51, "shift_with_the_hole_eV": {"r²SCAN": 0.42, "LAK": 0.43, "HSE06": 0.42}}, {"line": "Ga 2p of atom 27", "is": "the nearest metal to an H on metal", "neighbours": "O at 1.83, 1.88 and 1.96 Å; H at 1.52 Å; nearest metal In at 3.08 Å", "from_the_defect_Å": 1.52, "in_the_perfect_film": "O at 1.82, 1.85, 1.90 and 1.91 Å; nearest metal In at 3.04 Å", "moved_from_there_Å": 0.19, "initial-state_shift_in_r²SCAN_eV": 0.02, "of_which_the_change_from_the_perfect_film_eV": -0.35, "shift_with_the_hole_eV": {"r²SCAN": -0.1, "LAK": -0.13, "HSE06": -0.13}}, {"line": "In 3d of atom 19", "is": "the nearest metal to an H on metal", "neighbours": "O at 2.10, 2.13, 2.19, 2.26 and 2.55 Å; H at 1.78 Å; nearest metal Ga at 3.01 Å", "from_the_defect_Å": 1.78, "in_the_perfect_film": "O at 2.07, 2.14, 2.14, 2.19, 2.29 and 2.35 Å; nearest metal Ga at 2.95 Å", "moved_from_there_Å": 0.29, "initial-state_shift_in_r²SCAN_eV": 0.16, "of_which_the_change_from_the_perfect_film_eV": 0.02, "shift_with_the_hole_eV": {"r²SCAN": 0.04, "LAK": 0.05, "HSE06": 0.03}}], "other_atoms_within_4_Å": {"columns": "the atom (and its neighbours), its distance from the defect in Å, its initial-state shift in r²SCAN, and the change in that from the perfect film, in eV", "rows": ["Zn 61 (3 O and 1 H, was 3 O) 1.89 0.36 -0.33", "O 126 (In2Ga, was In3Ga) 2.34 0.25 -0.14", "O 159 (In2Ga2) 2.46 0.33 -0.12", "O 146 (In3Zn) 2.53 0.14 -0.29", "O 82 (InZn3) 2.66 -0.51 -0.46", "O 92 (In3) 2.69 0.00 0.02", "O 106 (In3Ga) 2.78 0.40 -0.23", "Ga 31 (4 O) 2.84 -0.04 0.06", "In 17 (5 O) 2.86 0.41 -0.17", "O 122 (In3Ga) 2.86 0.23 -0.14", "In 3 (6 O) 2.92 0.01 -0.06", "O 163 (In2Zn2) 2.97 0.04 0.03", "O 72 (In2Ga) 2.98 0.12 0.05", "O 144 (Ga2Zn) 2.99 0.05 0.02", "Zn 66 (4 O) 3.00 0.18 -0.16", "O 90 (InGaZn, was In2GaZn) 3.06 -0.17 -0.32", "O 91 (In2Ga) 3.07 0.06 -0.04", "In 18 (5 O) 3.18 -0.18 -0.08", "Zn 70 (4 O) 3.51 -0.35 -0.16", "Zn 63 (4 O) 3.54 -0.27 -0.01", "O 114 (In2Zn) 3.61 -0.66 -0.17", "Ga 36 (4 O) 3.62 -0.02 -0.27", "O 73 (In2Zn2) 3.83 -0.35 0.11", "Ga 45 (4 O) 3.83 -0.13 -0.12", "In 21 (6 O, was 5 O) 3.84 0.23 -0.04", "O 79 (In2Zn2, was In3Zn) 3.96 -0.22 -0.11"]}, "initial-state_shifts_in_r²SCAN_of_the_cell's_95_O": {"mean_change_from_the_perfect_film_of_the_16_within_4_Å_eV": -0.14, "greatest_eV": {"here": 0.69, "at_the_same_sites_in_the_perfect_film": 0.85}, "number_over_+0.8_eV": {"here": 0, "at_the_same_sites_in_the_perfect_film": 1}}, "mean_seconds_for_one_hole_on_16_vCPUs,_with_the_last_two_starting_from_r²SCAN's_orbitals": {"the start in PBEsol": 334, "r²SCAN": 559, "LAK": 652, "HSE06": 3239}, "run_times": ["r²SCAN ground state, with core levels and field gradients, in VASP, 2 runs (168 to 169 atoms): 581 to 670 s each on 16 vCPUs (Intel Xeon).", "single points with a core hole in r²SCAN, then LAK, then HSE06, in VASP, 3 runs (169 atoms): 4,078 to 5,861 s each on 16 vCPUs (AMD EPYC).", "LAK ground state, with core levels and field gradients, in VASP (169 atoms): 889 s on 16 vCPUs (AMD EPYC).", "HSE06 ground state, with core levels and field gradients, in VASP (169 atoms): 2,458 s on 16 vCPUs (Intel Xeon)."]}